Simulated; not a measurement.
{"formula": "Cs2PbZn2Te4", "space_group": "C2/m", "property": "spin–orbit splittings at the band edges", "method": {"name": "r²SCAN with spin–orbit coupling", "program": "dft", "known_error": "In our tests on 11 semiconductors with no atom heavier than tellurium, r²SCAN's split-off energies were typically 5% under the measured ones (in Carrier and Wei, arXiv:cond-mat/0403409), while its gaps are usually too narrow, and its spin splittings have had only one test against measurement (Sakano et al., arXiv:1205.3005)."}, "notes": ["The bands, and so the gap, were made self-consistent with spin–orbit coupling, with no atom moved.", "The crystal has an inversion, which with time reversal keeps every level twofold, so no band's spins are split.", "Coordinates of k are in the reciprocal axes of the conventional cell.", "The remaining notes are on the crystal's structure and ground state.", "Without spin–orbit coupling, a narrow gap in r²SCAN+rVV10 of a compound of Sb, Te, Hg or Tl can be too wide as well as too narrow.", "With spin–orbit coupling a gap in r²SCAN+rVV10 is usually too narrow, so it needn't be nearer the real one than the gap without."], "structure": {"cell": {"a": 17.118, "b": 4.504, "c": 8.898, "beta": 109.37}, "sites": [["Cs", "4i", 0.1319, 0, 0.5436], ["Pb", "2a", 0, 0, 0], ["Zn", "4i", 0.3291, 0, 0.028], ["Te", "4i", 0.2031, 0, 0.1586], ["Te", "4i", 0.4753, 0, 0.2403]], "relaxed_in": "r²SCAN+rVV10", "starting_structure": "a calculated one from the Alexandria database"}, "values": {"r²SCAN_gap_without_the_coupling_eV": 1.01, "r²SCAN_gap_with_the_coupling_eV": 0.87, "valence_top_at": "near k = (0.98, 0.19, −0.5)", "conduction_bottom_at": "Γ", "valence_spin_splitting_meV": 0, "valence_spin_splitting_coefficient_α_eV_Å": 0, "conduction_spin_splitting_meV": 0, "conduction_spin_splitting_coefficient_α_eV_Å": 0}, "ground_state": {"method": "r²SCAN+rVV10", "program": "dft", "energy_above_hull_meV_per_atom": 13, "magnetic_order": "none"}, "notes_on_the_results": {"notes": ["Without the coupling, neither edge is a threefold level that lies clear of the other bands, so no split-off energy is given."]}, "run_times": {"this_property": ["r²SCAN single point, 2 runs (9 atoms): 16 s (36 k-points) and 31 s (135 k-points) on 4 vCPUs.", "r²SCAN single point with band energies, 2 runs (9 atoms, 36 k-points): 19 s (bands at 13 k-points) and 33 s (bands at 65 k-points) on 4 vCPUs.", "r²SCAN+SOC single point with band energies (9 atoms, 36 k-points, with a search for the band edges over many further k-points): 35 s on 16 vCPUs (Intel Xeon).", "Together these used 16 vCPU-minutes."]}}